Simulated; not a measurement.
{"formula": "KCdF3", "space_group": "Pm-3m", "property": "Seebeck coefficient against doping and temperature", "of": {"carriers": "electrons"}, "method": {"name": "Boltzmann equation at a constant relaxation time, on r²SCAN's bands with spin–orbit coupling", "program": "The DFT code and BoltzTraP2 26.3.1", "known_error": "In our only tests with gaps over 1 eV in r²SCAN, on three oxides and TiCoSb, whose gaps reach 2.2 eV, it fell short of all 14 measured coefficients, typically by a third."}, "notes": ["BoltzTraP2 interpolated the bands from 153 k-points that symmetry leaves distinct, and misses further points near the edges by about 1 meV.", "Each mass is that of one parabolic band with as many electrons and the same conductivity or Seebeck coefficient.", "While one sign of carrier conducts, the coefficient depends on how the relaxation time changes with energy, and not on its length. The second set of values has scattering in proportion to the density of states, which in doped crystals missed measurements by more, nearly always falling short, and sometimes had the wrong sign.", "The highest power factor is sought among the dopings of 10¹⁷ to 10²¹ per cm³ that give the coefficient the carriers' own sign, and leave the Fermi level within 0.5 eV of the gap.", "Doping only moves the Fermi level in the static crystal's bands, which is crude at 10²¹ per cm³. Phonon drag and polarons are left out, and whether the crystal can be so doped or so heated isn't calculated.", "The remaining notes are on the crystal's structure and ground state.", "A real form can lie above another if it is made at high pressure or temperature. DFT can also misrank two forms, as r²SCAN puts rutile above anatase, and hcp Co above bcc.", "The gap of a halide in r²SCAN is typically 25 to 35% too narrow, by our tests."], "caution": "Some of these results are doubtful; see the notes after them.", "structure": {"cell": {"a": 4.386}, "sites": [["K", "1a", 0, 0, 0], ["Cd", "1b", 0.5, 0.5, 0.5], ["F", "3c", 0, 0.5, 0.5]], "relaxed_in": "r²SCAN", "starting_structure": "a calculated one from the Materials Project"}, "values": {"net_doping_per_cm3": [1e+18, 1e+19, 1e+20, 1e+21], "seebeck_coefficient_microvolt_per_K": {"300 K": [-397, -207, -65, null], "600 K": [-487, -291, -118, null], "900 K": [-540, -343, -160, null]}, "seebeck_coefficient_with_scattering_by_density_of_states_microvolt_per_K": {"300 K": [-349, -165, -43, null], "600 K": [-440, -246, -85, null], "900 K": [-492, -296, -120, null]}, "conductivity_over_relaxation_time_1e18_per_ohm_m_s": {"300 K": [0.059, 0.59, 5.8, null], "600 K": [0.058, 0.58, 5.7, null], "900 K": [0.057, 0.57, 5.6, null]}, "fermi_level_above_the_conduction_band_bottom_eV": {"300 K": [-0.05, 0.02, 0.16, null], "600 K": [-0.16, -0.04, 0.15, null], "900 K": [-0.29, -0.11, 0.12, null]}, "conductivity_mass_in_electron_masses": {"300 K": [0.48, 0.48, 0.49, null], "600 K": [0.48, 0.48, 0.49, null], "900 K": [0.49, 0.49, 0.5, null]}, "seebeck_mass_in_electron_masses": {"300 K": [0.47, 0.47, 0.48, null], "600 K": [0.47, 0.47, 0.48, null], "900 K": [0.48, 0.48, 0.48, null]}, "highest_power_factor_over_relaxation_time_1e10_W_per_m_K2_s": {"300 K": 2.9, "600 K": 8.1, "900 K": 15}, "doping_at_that_power_factor_per_cm3": {"300 K": 3e+19, "600 K": 8e+19, "900 K": 2e+20}, "seebeck_coefficient_at_that_power_factor_microvolt_per_K": {"300 K": -130, "600 K": -130, "900 K": -131}, "gap_of_these_bands_eV": 3.83}, "ground_state": {"method": "r²SCAN", "program": "dft", "energy_above_hull_meV_per_atom": 27, "magnetic_order": "none"}, "notes_on_the_results": {"notes": ["The bands have a gap of 3.83 eV, against a gap of 3.84 eV without spin–orbit coupling.", "Within 0.3 eV of their bottom, the conduction bands have minima at Γ (one valley).", "A null Seebeck coefficient at one doping is where the Fermi level would lie over 0.5 eV beyond the gap, which wasn't calculated.", "The remaining notes are on the crystal's structure and ground state.", "The crystal lies 27 meV per atom above another structure of this formula, a measured one (COD 1530090) in space group Pnma."]}, "run_times": {"this_property": ["r²SCAN+SOC single point with band energies, 2 runs (5 atoms, 108 k-points): 13 s (bands at 28 k-points) and 20 s (bands at 77 k-points) on 4 vCPUs (Intel Xeon).", "r²SCAN+SOC single point with band energies (5 atoms, 108 k-points, bands at 88 k-points): 11 s on 16 vCPUs (Intel Xeon).", "BoltzTraP2, band interpolation and Boltzmann transport (5 atoms, 3 bands, 153 irreducible k-points): 7 s on 4 vCPUs (AMD EPYC).", "BoltzTraP2, band interpolation and search for valleys (5 atoms, 3 bands, 153 irreducible k-points): 4 s on 4 vCPUs (AMD EPYC).", "Together these used 5.9 vCPU-minutes."]}}